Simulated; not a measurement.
{"formula": "Mg2MnSc2S6", "space_group": "C2/m", "property": "dielectric response", "method": {"name": "r²SCAN finite displacements for the vibrations and the Born charges, by forces and Berry phases, and HSE06 perturbation theory for the electronic permittivity, at 0 K, in its magnetic order and averaged over that order's domains", "program": "dft", "known_error": "In our tests of this method on magnetic insulators in which HSE06 gave a value, most of them with a U, the electronic permittivity was typically 5% from the measured one (12 crystals, whose mean errors reached 10%), and the static one typically 7% (15, many measured at room temperature, whose mean errors reached 21%)."}, "notes": ["The indices and the reflectance, at normal incidence, hold well below the gap and above the vibrations, and the polarisability is by Clausius and Mossotti's relation. A single permittivity is a mean over directions, and the single index and the reflectance follow from the mean electronic permittivity. The principal indices are listed lowest first, and the birefringence is their spread.", "Tensors have x along a and y in the plane of a and b, and a Born tensor is that of the atom at its site's listed position, with a row for each direction of the field. An element's sites are numbered in the structure's order.", "The listed frequencies are harmonic, at Γ and transverse, with each degenerate set given once. Stability away from Γ wasn't calculated.", "The remaining notes are on the crystal's structure and ground state.", "r²SCAN can choose the wrong magnetic order, or give one to a crystal that really has none."], "caution": "Some of these results are doubtful; see the notes after them.", "structure": {"cell": {"a": 6.343, "b": 11.169, "c": 6.373, "beta": 108.97}, "sites": [["Mg", "4g", 0, 0.1665, 0], ["Mn", "2c", 0, 0, 0.5], ["Sc", "4h", 0, 0.3358, 0.5], ["S", "4i", 0.2423, 0, 0.2586], ["S", "8j", 0.2454, 0.1741, 0.7448]], "relaxed_in": "r²SCAN", "starting_structure": "a calculated one from the Alexandria database"}, "values": {"static_permittivity": 18.0, "electronic_permittivity": 5.88, "ionic_permittivity": 12.1, "refractive_index": 2.43, "principal_refractive_indices": [2.328, 2.467, 2.479], "birefringence": 0.152, "reflectance_below_the_gap": 0.173, "electronic_polarisability_Å3_per_formula_unit": 31.6, "static_permittivity_tensor": [[19.3, 0, 1.0], [0, 20.3, 0], [1.0, 0, 14.3]], "electronic_permittivity_tensor": [[6.15, 0, 0.02], [0, 6.09, 0], [0.02, 0, 5.42]], "born_charges_e": [{"site": "Mg", "mean": 2.59, "tensor": [[2.32, 0, -0.01], [0, 2.16, 0], [-0.01, 0, 3.27]]}, {"site": "Mn", "mean": 2.29, "tensor": [[2.35, 0, 0.01], [0, 2.98, 0], [0.01, 0, 1.52]]}, {"site": "Sc", "mean": 3.67, "tensor": [[4.47, 0, 0.03], [0, 4.04, 0], [-0.02, 0, 2.5]]}, {"site": "S1", "mean": -2.5, "tensor": [[-2.25, 0, -0.6], [0, -3.13, 0], [-0.54, 0, -2.13]]}, {"site": "S2", "mean": -2.45, "tensor": [[-2.86, 0.02, 0.29], [0.04, -2.28, -0.12], [0.28, -0.18, -2.2]]}], "infrared_active_frequencies_cm-1": [93, 116, 135, 159, 196, 217, 228, 233, 233, 241, 261, 274, 291, 304, 337], "permittivity_that_each_adds": [0.52, 1.9, 0.14, 0.26, 0.62, 0.81, 0.32, 2.39, 1.03, 1.89, 1.45, 0.62, 0.09, 0.0, 0.06], "other_optical_frequencies_cm-1": [135, 159, 161, 180, 195, 210, 223, 230, 236, 260, 277, 287, 303, 309, 319], "highest_polar_longitudinal_frequency_cm-1": 404}, "ground_state": {"method": "r²SCAN", "program": "dft", "energy_above_hull_meV_per_atom": 30, "magnetic_order": "antiferromagnetic"}, "notes_on_the_results": {"notes": ["Those differ slightly, which adds to the error of any difference between the runs, and can by itself fail a check.", "Perturbation theory here doesn't take r²SCAN with spin, so the electronic permittivity is HSE06's, on the same structure. The field's k-mesh was a little too coarse. So HSE06's response is corrected by half of the change that PBEsol+U shows from that mesh to a converged one, since HSE06's electronic permittivity changed by about that share in our tests. Uncorrected, the mean electronic permittivity is 5.81.", "Of the 12.1 that the ions add to the mean permittivity, 2.39 comes from the vibration at 233 cm⁻¹ (kinetic energy 55% S, 24% Mg and 14% Sc), 1.90 from that at 116 cm⁻¹ (82% Mn and 14% S) and 1.89 from that at 241 cm⁻¹ (49% S, 34% Mg and 16% Mn). The lowest vibration that adds 0.1 or more is at 93 cm⁻¹ (79% Mn and 12% Sc), and adds 0.52. The polar vibrations' mean frequency, weighted by what each adds and taken over inverse squares, is 178 cm⁻¹.", "The lowest optical vibration's kinetic energy is 79% Mn and 12% Sc, and the highest one's 51% Sc, 25% Mg and 19% S.", "Where the gap without exact exchange is narrow or closed, as it is here, HSE06's electronic permittivity can be far off.", "The structure's symmetry forbids piezoelectricity.", "For comparison, the crystal was relaxed again and calculated wholly in PBEsol, with a U of 3.9 eV on Mn. Its volume there is 2.0% smaller. Its gap on the k-mesh is then 1.45 eV. That gives a mean electronic permittivity of 7.10 and a static one of 18.5, with the lowest vibration at 101 cm⁻¹. That relaxation, and any run in PBEsol with phonons or Berry phases, count in this record's times, but not in its values.", "The remaining notes are on the crystal's structure and ground state.", "Without a U, the gap in r²SCAN of a compound with moments on an open d shell can be several times too narrow."]}, "run_times": {"this_property": ["r²SCAN finite-difference Γ-point phonons with their ground state (22 atoms, 75 k-points, spin-polarised): 19 min on 16 vCPUs (Intel Xeon).", "r²SCAN single point with Berry-phase polarisation, 34 runs (22 atoms, 144 k-points, spin-polarised): 37 s to 2.6 min each on 16 vCPUs (Intel Xeon), summing to 57 min.", "HSE06 single point (22 atoms, 24 k-points, spin-polarised): 91 s on 16 vCPUs (Intel Xeon).", "HSE06 DFPT permittivity and Born charges with their ground state (22 atoms, 24 k-points, spin-polarised): 67 min on 32 vCPUs (Intel Xeon).", "PBEsol+U single point (22 atoms, 24 k-points, spin-polarised): 14 s on 4 vCPUs (AMD EPYC).", "PBEsol+U single point, 2 runs (22 atoms, 108 k-points, spin-polarised): 15 to 34 s each on 16 vCPUs.", "PBEsol+U single point with band energies, 4 runs (22 atoms, 108 k-points, spin-polarised): from 26 s (bands at 46 k-points) to 91 s (bands at 108 k-points) on 16 vCPUs, summing to 3.7 min.", "PBEsol+U DFPT permittivity and Born charges with their ground state (22 atoms, 24 k-points, spin-polarised): 3.3 min on 16 vCPUs (Intel Xeon).", "PBEsol+U DFPT permittivity and Born charges with their ground state (22 atoms, 50 k-points, further k-points of its own for the field's response, spin-polarised): 3.9 min on 16 vCPUs (Intel Xeon).", "PBEsol+U relaxation (22 atoms, 24 k-points, spin-polarised, 5 steps): 13 s on 16 vCPUs (AMD EPYC).", "PBEsol+U DFPT Γ-point phonons, permittivity and Born charges with their ground state (22 atoms, 50 k-points, further k-points of its own for the field's response, spin-polarised): 5.7 min on 16 vCPUs (Intel Xeon).", "Together these used 61 vCPU-hours."]}}